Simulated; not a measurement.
{"formula": "Tl2WI2Cl4", "space_group": "C2/m", "property": "band gap", "method": {"name": "HSE06, without phonons or spin–orbit coupling", "program": "dft", "known_error": "In our one test on a magnet of a 4d or 5d metal HSE06's gap was about 2 eV wider than the measured one, and in 44 magnetic insulators of 3d metals it missed by 0.7 eV on average."}, "notes": ["Whether the gap is direct is judged in the zone of the magnetic cell, which is twice as large as the crystal's primitive cell and folds its bands.", "Spin–orbit coupling, which is left out, may narrow this gap.", "In our tests on 202 insulators with thallium, it took 0.15 eV off the gap in the median, and up to 1.0.", "An atomic sphere holds only a third to three quarters of a 4d or 5d ion's spin.", "The remaining notes are on the crystal's structure and ground state.", "The magnetic orders were compared without spin–orbit coupling, which is strong on W, and can change which is lowest.", "r²SCAN+U+rVV10 can choose the wrong magnetic order, or give one to a crystal that really has none."], "caution": "The crystal's structure or ground state is in some doubt; see the notes after the results.", "structure": {"cell": {"a": 13.191, "b": 7.012, "c": 7.106, "beta": 123.25}, "sites": [["Tl", "4i", 0.2478, 0, 0.7961], ["W", "2a", 0, 0, 0], ["I", "4i", 0.2515, 0, 0.3045], ["Cl", "8j", 0.0209, 0.2392, 0.7862]], "relaxed_in": "r²SCAN+U+rVV10 (U = 3 eV on W)", "starting_structure": "a calculated one from the Alexandria database"}, "values": {"band_gap_eV": 1.15, "gap_type": "indirect", "least_direct_gap_eV": 1.35, "band_gap_with_spin_orbit_eV": null, "sizes_of_the_largest_moments_within_atomic_spheres_μB": {"W": 1.19}}, "ground_state": {"method": "r²SCAN+U+rVV10", "program": "dft", "energy_above_hull_meV_per_atom": 10, "band_gap_eV": 1.19, "band_gap_with_spin_orbit_eV": 1.17, "magnetic_order": "antiferromagnetic"}, "notes_on_the_results": {"notes": ["HSE06 with spin–orbit coupling isn't set up here for magnets. The change that the coupling makes in r²SCAN+U+rVV10 would leave a gap of 1.13 eV, but what it does to this partly filled shell there needn't hold in HSE06.", "The remaining notes are on the crystal's structure and ground state.", "The gap in r²SCAN+U+rVV10 may be too narrow, but a U on Mo or W can also open a gap in a crystal that is really a metal."]}, "run_times": {"this_property": ["HSE06 single point with band energies (18 atoms, 18 k-points, bands at 6 k-points, spin-polarised): 73 s on 16 vCPUs (Intel Xeon).", "HSE06 single point with band energies (18 atoms, 18 k-points, bands at 6 k-points, spin-polarised): 59 s on 32 vCPUs (Intel Xeon).", "PBEsol+U single point, 2 runs (18 atoms, 4 k-points, spin-polarised): 11 to 12 s each on 4 vCPUs (Intel Xeon).", "PBEsol+U search for the lowest filling of the orbitals (18 atoms, 4 k-points, spin-polarised, light settings): 2.3 min on 4 vCPUs (Intel Xeon).", "Together these used 62 vCPU-minutes."]}}